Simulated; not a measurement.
{"formula": "HfF4", "space_group": "P4_2/m", "property": "lattice thermal conductivity", "of": {"temperature_K": 600}, "method": {"name": "the phonons' Boltzmann equation with three-phonon, four-phonon and isotope scattering, and wave-like tunnelling between branches, on forces from r²SCAN", "program": "The DFT code, phono3py 4.13 and FourPhonon 1.3, with our own scripts for the force constants", "known_error": "In our test of r²SCAN near 300 K on 7 crystals with such strongly damped phonons, it was typically a factor of 1.4 from the measured value, and mostly too low."}, "notes": ["The conductivity is a mean over directions, for the perfect lattice as it is at 0 K, whether or not that survives to this temperature.", "The force constants were fitted to the forces in 36 randomly displaced supercells, with Born charges found by perturbation theory with r²SCAN.", "The strongest bonds set the cubic forces' share, which says little of a loosely held atom.", "The carriers' medians are weighted by the heat that each mode carries, and that of the free path needn't be the product of the other two. These medians follow whichever modes still carry the heat, so more scattering can raise them.", "Branches are counted from the lowest at each wavevector.", "The phonons' mesh has 125 wavevectors, and a listed mode's share of the heat is that of all its equivalent wavevectors together. The modes nearest Γ also stand for the longer waves that the mesh misses, so their shares, and those of the lowest frequencies, depend on the mesh.", "Tunnelling between branches is in the conductivity, and is left out of the shares of the heat and of the medians.", "An element's sites are numbered in the order in which the structure lists them.", "Wavevectors q are in the reciprocal axes of the conventional cell.", "The values leave out spin–orbit coupling.", "The remaining notes are on the crystal's structure and ground state.", "The gap of a halide in r²SCAN is typically 25 to 35% too narrow, by our tests."], "caution": "Some of these results are doubtful; see the notes after them.", "structure": {"cell": {"a": 7.867, "c": 7.681}, "sites": [["Hf", "8k", 0.1805, 0.3174, 0.2302], ["F", "4i", 0, 0.5, 0.2986], ["F", "4j", 0.1645, 0.4615, 0], ["F", "4j", 0.2084, 0.1717, 0], ["F", "4j", 0.3182, 0.8049, 0], ["F", "8k", 0.0597, 0.7885, 0.193], ["F", "8k", 0.2967, 0.5629, 0.2873]], "relaxed_in": "r²SCAN", "starting_structure": "a calculated one from the Materials Cloud three-dimensional crystals database, as copied in the data set Massive Atomic Diversity"}, "values": {"conductivity_W_per_m_K": 3.0, "conductivity_by_axis_W_per_m_K": {"a": 2.6, "b": 2.6, "c": 3.9}, "isotopically_pure_conductivity_W_per_m_K": 3.0, "conductivity_in_100_nm_grains_W_per_m_K": 2.7, "conductivity_by_axis_within_one_100_nm_grain_W_per_m_K": {"a": 2.4, "b": 2.4, "c": 3.4}, "frequency_below_which_heat_is_carried_in_100_nm_grains_cm-1": {"50%": 69, "90%": 148}, "percent_of_heat_by_the_lowest_three_branches_in_100_nm_grains": 59, "lattice_thermal_diffusivity_mm2_per_s": 0.92, "isochoric_heat_capacity_MJ_per_m3_K": 3.31, "heat_carriers": {"median_free_path_nm": 11, "median_speed_km_per_s": 3.2, "median_lifetime_ps": 3.2, "percent_of_heat_capacity_that_carries_half_the_heat": 1.0}, "frequency_below_which_heat_is_carried_cm-1": {"50%": 67, "90%": 128}, "percent_of_heat_by_frequency_cm-1": {"0 to 20": 5, "20 to 40": 9, "40 to 60": 21, "60 to 80": 33, "80 to 100": 14, "100 to 120": 6, "120 to 140": 3, "140 to 160": 1, "160 to 180": 2, "180 to 200": 1, "over 200": 5}, "percent_of_heat_by_branch": {"1": 21, "2": 23, "3": 20, "4": 6, "5": 4, "6": 2, "7 to 120": 25}, "modes_that_carry_the_most_heat": [{"branch": 3, "at": "q = (1/5, 0, 1/5)", "equivalent_wavevectors": 8, "frequency_cm-1": 61, "speed_km_per_s": 5.3, "lifetime_ps": 4.3, "percent_of_heat": 4.7}, {"branch": 2, "at": "q = (1/5, 0, 1/5)", "equivalent_wavevectors": 8, "frequency_cm-1": 51, "speed_km_per_s": 4.6, "lifetime_ps": 4.6, "percent_of_heat": 3.8}, {"branch": 1, "at": "q = (1/5, 0, 1/5)", "equivalent_wavevectors": 8, "frequency_cm-1": 32, "speed_km_per_s": 2.9, "lifetime_ps": 10, "percent_of_heat": 3.4}, {"branch": 3, "at": "q = (1/5, 0, 0)", "equivalent_wavevectors": 4, "frequency_cm-1": 50, "speed_km_per_s": 5.5, "lifetime_ps": 4.8, "percent_of_heat": 3.3}, {"branch": 2, "at": "q = (1/5, 0, 0)", "equivalent_wavevectors": 4, "frequency_cm-1": 27, "speed_km_per_s": 3.2, "lifetime_ps": 14, "percent_of_heat": 3.3}, {"branch": 2, "at": "q = (2/5, 0, 1/5)", "equivalent_wavevectors": 8, "frequency_cm-1": 65, "speed_km_per_s": 5.1, "lifetime_ps": 3.7, "percent_of_heat": 2.9}, {"branch": 2, "at": "q = (1/5, 1/5, 1/5)", "equivalent_wavevectors": 8, "frequency_cm-1": 59, "speed_km_per_s": 4.6, "lifetime_ps": 4.0, "percent_of_heat": 2.9}, {"branch": 1, "at": "q = (1/5, 0, 0)", "equivalent_wavevectors": 4, "frequency_cm-1": 17, "speed_km_per_s": 2.0, "lifetime_ps": 30, "percent_of_heat": 2.8}], "heat_capacity_weighted_anharmonic_linewidth_percent_of_frequency": 5.5, "cubic_forces_at_classical_thermal_displacements_percent_of_harmonic": 21, "four_phonon_percent_of_heat_carrying_phonons_scattering": 9, "tunnelling_percent_of_conductivity": 26}, "ground_state": {"method": "r²SCAN", "program": "dft", "energy_above_hull_meV_per_atom": 0, "magnetic_order": "none"}, "notes_on_the_results": {"notes": ["The conductivity would be 8% higher without four-phonon scattering, and unchanged in the relaxation-time approximation.", "Our own correction for the longest sound waves, which phono3py's mesh samples poorly, gives 10% of the conductivity.", "The grains' walls are taken to scatter every phonon. The conductivity in grains includes 0.80 W/(m K) of tunnelling, which was calculated again with the walls' scattering added to the modes' widths. The values by axis within one grain include tunnelling.", "Tunnelling isn't calculated again for the mean values without four-phonon scattering and with one isotope of each element, but is held at 0.80 W/(m K).", "By the fitted force constants, the lowest optical mode at Γ is 62 cm⁻¹, with 79% of its kinetic energy on Hf and 21% on F; and the lowest mode of the waves that double the cell, at Z, is 34 cm⁻¹, moving the atoms mostly perpendicular to c, with 69% of its kinetic energy on Hf and 31% on F (10% on F5). Under 40 cm⁻¹ the fit can be off by tens of cm⁻¹, and can hide a weak instability. A mode can be low because its atoms are heavy, so these shares needn't show which atom is held most loosely.", "At 600 K its phonons are strongly damped. Heat then also shifts their frequencies, which is left out, and can change the value by a third or more.", "A separate calculation of its harmonic spectrum, by frozen waves, found no imaginary mode at its own wavevectors."]}, "run_times": {"this_property": ["Drawing of randomly displaced supercells: 4 s on 4 vCPUs (AMD EPYC).", "r²SCAN single point, 40 runs: from 20 s (160 atoms, 2 k-points) to 75 s (200 atoms, 4 k-points) on 16 vCPUs, summing to 26 min.", "r²SCAN DFPT permittivity and Born charges with their ground state (40 atoms, 3×3×3 k-mesh, further k-points of its own for the field's response): 30 s on 16 vCPUs (AMD EPYC).", "phono3py and FourPhonon, phonon Boltzmann transport with three-phonon scattering and randomly sampled four-phonon processes, after a fit of force constants to given forces (40 atoms, 125 three-phonon q-points): 6.9 min on 16 vCPUs (AMD EPYC).", "Together these used 8.9 vCPU-hours."]}}